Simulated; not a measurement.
{"property": "XPS core-level shifts at a defect", "host": "monoclinic HfO₂", "formula": "HfO2", "space_group": "P2_1/c", "defect": "Sn on a site of Hf next to an interstitial Cu", "symbol": "Sn_Hf–Cu_i(+1)", "charge": 1, "series": ["Core-level shifts of Sn in monoclinic HfO₂", "Core-level shifts of Cu in monoclinic HfO₂", "Core-level shifts of the host's atoms around a guest on a site of Hf next to an interstitial Cu in monoclinic HfO₂"], "method": "Every value is calculated by DFT, and not measured, in the plane-wave PAW program VASP 6.6.1. The cell has 144 sites, on a lattice from r²SCAN in our DFT code, with one mean-value k-point, a cutoff of 410 eV, a finer grid for the density than usual and the PAW files Cu, Hf_sv_GW, O and Sn_d. The start is the lowest state of this charge in an earlier search of many sites, shapes and spins, in r²SCAN and HSE06. Its relaxation is in the meta-GGA r²SCAN, as a closed shell. That state's bonds, charges and core levels are used to choose at most three atoms, within 5.5 Å of the defect. On that structure, r²SCAN, the screened hybrid HSE06 and the GGA PBEsol give each one's binding energy as the difference of two total energies (ΔSCF), without and with a whole core hole. Its electron leaves the cell, the valence electrons relax, and the atoms and the other core electrons are held. The hole has no spin, and there is no spin–orbit coupling. Such an energy holds a constant of the PAW file, so only its shift is given, from a reference in the same supercell. Our own code aligns each cell with the perfect one by its far atoms' core levels, and takes out the potential of a charged defect's images, as Kumagai and Oba's point charges (Phys. Rev. B 89, 195205) in the crystal's calculated static permittivity. Bader charges are from critic2, with the smooth valence density summed in the whole density's basins, so they can differ from all-electron ones. The warm-ups start from neutral atoms' density, which in a charged cell draws a harmless warning from VASP's mixer (BRMIX).", "definitions": "A positive shift is to a higher binding energy. It's that between two peaks of one sample, with one Fermi level, in the limit of few defects. A defect that moves the Fermi level also moves all the peaks together, which isn't counted. A charged defect's own potential is counted, with no screening by free carriers or by a nearby defect of the other sign. The initial-state part is from the Kohn–Sham core level in the ground state, and the screening part is the rest, which is negative where the electrons screen the hole better than at the reference. The final state is the one that an SCF with a closed shell reached, and there are no satellites, widths or intensities. Few atoms lie beside a dilute defect, so a shift doesn't show that its peak could be seen. A small v is a vacancy.", "lab_check": "This method missed its lab check, whose mark was a mean miss of 25%. On 36 shifts of a host's atom with one or two known bonds changed, r²SCAN's mean miss was 0.63 eV, or 56% of the measured shifts' mean size (59% in HSE06 and 52% in PBEsol). Of the 34 that were measured at 0.3 eV or more, it gave 33 the right sign and 1 almost no shift, but it gave the smaller shift of Si–H in silicon the wrong sign. All are lines of O, C, Si, Ge or As, so no metal's line was checked, and none was measured at a lone defect in a bulk crystal. They are of the same bond at a surface, at an interface or in a film, where its strain, screening and charge differ. Our shift was too large in 13 of the 14 where our defect was charged (mostly O–H), and too small in 15 of the 22 where it was neutral. On 6 shifts between two forms of a guest, mostly in heavily doped or implanted samples, r²SCAN's mean miss was 2.55 eV (89%), with every sign right. Most of that miss is from two shifts in SiO₂ between forms of opposite charge, which it made about 2.5 times too large.", "known_error": "In our tests in r²SCAN, a cell about twice as large moved 35 shifts at 16 charged defects by a mean 0.02 eV (1.5% of their mean size) and at most 0.08, and 12 shifts at 6 neutral ones by a mean 0.04 eV (6%) and at most 0.15, at a deep defect in silicon. A cutoff of 600 eV with harder PAW files for the light elements moved 20 shifts by a mean 0.01 eV (0.7%). Like atoms' core levels in the perfect cells differ by up to 0.04 eV, and mostly by under 0.01, so a shift of under 0.1 eV means little. Searching 61 defects again, with three times the random moves, found a lower state at 7 of their 183 stable charges (4%).", "lines": [{"line": "Sn 3d", "atom": "Sn1", "which": "the defect's own Sn", "neighbours_in_r²SCAN": "7 O at 2.05 to 2.54 Å and 1 Cu at 2.54 Å", "Bader_charge_in_r²SCAN_e": 2.52, "against": "the line of Sn_Hf(0) in the same crystal", "shift_eV": {"r²SCAN": 0.25, "HSE06": 0.28, "PBEsol": 0.24}, "agreement_between_methods": "The three methods agree on the sign. They span 0.04 eV, or 16% of their mean size.", "parts_in_r²SCAN_eV": {"initial_state": 0.31, "screening": -0.06}, "alignment_and_images_included_in_r²SCAN_eV": 0.27, "reference_sites_in_r²SCAN": [{"neighbours": "7 O at 2.04 to 2.39 Å", "Bader_charge_e": 2.57}]}, {"line": "Cu 2p", "atom": "Cu2", "which": "the defect's own Cu", "neighbours_in_r²SCAN": "4 O at 1.92 to 2.41 Å, 1 Sn at 2.54 Å and 3 Hf at 2.68 to 2.82 Å", "Bader_charge_in_r²SCAN_e": 0.65, "against": "the line of Cu_Hf(-3) in the same crystal", "shift_eV": {"r²SCAN": 3.04, "HSE06": 3.13, "PBEsol": 2.91}, "agreement_between_methods": "The three methods agree on the sign. They span 0.22 eV, or 7% of their mean size.", "parts_in_r²SCAN_eV": {"initial_state": 3.29, "screening": -0.25}, "alignment_and_images_included_in_r²SCAN_eV": 0.94, "reference_sites_in_r²SCAN": [{"neighbours": "4 O at 1.96 to 2.48 Å", "Bader_charge_e": 0.78}]}, {"line": "O 1s", "atom": "O5", "which": "the O whose bonds the defect changes most, or one of several such, which is on or near a site of its own, 2.0 Å from the nearest part of the defect", "neighbours_in_r²SCAN": "1 Cu at 1.99 Å, 3 Hf at 2.20 to 2.40 Å and 1 Sn at 2.21 Å", "Bader_charge_in_r²SCAN_e": -1.32, "against": "the line of O on the same kind of site in the perfect crystal", "shift_eV": {"r²SCAN": 0.6, "HSE06": 0.59, "PBEsol": 0.59}, "shift_from_the_mean_line_of_all_its_sites_eV": {"r²SCAN": 0.84, "HSE06": 0.85, "PBEsol": 0.83}, "agreement_between_methods": "The three methods agree on the sign. They span 0.01 eV, or 2% of their mean size.", "parts_in_r²SCAN_eV": {"initial_state": 0.9, "screening": -0.3}, "alignment_and_images_included_in_r²SCAN_eV": 0.29, "reference_sites_in_r²SCAN": [{"is_this_atom's": true, "share": 0.5, "neighbours": "4 Hf at 2.14 to 2.25 Å", "Bader_charge_e": -1.36, "shift_from_the_mean_eV": 0.24}, {"share": 0.5, "neighbours": "3 Hf at 2.04 to 2.14 Å", "Bader_charge_e": -1.3, "shift_from_the_mean_eV": -0.24}]}], "structure_in_r²SCAN": {"shape": "One Sn lies on a 7-fold site of Hf, with 7 O at 2.05 to 2.54 Å and 1 Cu at 2.54 Å. One Cu lies between the sites, with 4 O at 1.92 to 2.41 Å, 1 Sn at 2.54 Å and 3 Hf at 2.68 to 2.82 Å. Those two atoms are 2.54 Å apart.", "largest_force_eV_per_Å": 0.02, "triplet_above_the_closed_shell_at_this_structure_and_k_point_eV": 3.36, "nearest_and_most_shifted_atoms": {"columns": "atom, x, y and z (Å from the defect's middle), Bader charge (e), and initial-state shift (eV; Cu 2p, Hf 4f, O 1s and Sn 3d) from its own site in the perfect crystal, or for one of the defect's own atoms from its reference", "rows": ["Sn1 -0.503 0.247 1.143 +2.52 +0.31", "Cu2 0.503 -0.247 -1.142 +0.65 +3.29", "O3 1.202 0.986 -2.440 -1.28 +0.86", "O4 1.737 -1.764 -1.476 -1.30 +0.76", "O5 -1.137 -1.135 -0.456 -1.32 +0.90", "O6 0.280 0.919 2.917 -1.30 +0.34", "O7 1.249 -0.843 1.216 -1.31 +0.46", "O8 -2.063 1.372 1.923 -1.34 +0.43", "O9 0.631 1.734 0.221 -1.29 +0.51", "O10 -1.566 -1.286 2.147 -1.34 +0.46", "O11 -0.693 -1.318 -3.079 -1.37 +0.28", "O12 -1.728 1.388 -0.769 -1.34 -0.12", "Hf13 2.970 -0.171 -2.179 +2.62 +0.29", "Hf14 -0.059 -2.868 -1.723 +2.62 +0.25", "Hf15 -0.113 2.454 -1.684 +2.64 +0.19", "Hf16 -2.298 -0.139 -2.124 +2.65 +0.11"]}, "references": {"Cu_Hf(-3)": "One Cu lies 0.73 Å from a 7-fold site of Hf, with 4 O at 1.96 to 2.48 Å.", "Sn_Hf(0)": "One Sn lies on a 7-fold site of Hf, with 7 O at 2.04 to 2.39 Å."}, "primitive_cell_Å": ["5.1136 0.0000 -0.0068", "0.0000 5.1816 0.0000", "-0.8647 0.0000 5.2237"], "supercell_matrix": [[-1, 2, -1], [1, 2, 1], [2, -1, -1]], "nearest_image_Å": 12.4}, "run_times": ["r²SCAN relaxation in VASP, with core levels and a triplet's single point, 3 runs (144 to 145 atoms): 1,214 to 3,014 s each on 16 vCPUs (AMD EPYC, Intel Xeon).", "r²SCAN relaxation of the perfect cell in VASP, with core levels (144 atoms): 401 s on 16 vCPUs (AMD EPYC).", "r²SCAN single point in VASP, and its Bader charges in critic2, 4 runs (144 to 145 atoms): 299 to 732 s each on 16 vCPUs (AMD EPYC, Intel Xeon).", "r²SCAN single points without a core hole and with each, in VASP, from a semilocal warm-up, 4 runs (144 to 145 atoms): 464 to 1,031 s each on 16 vCPUs (AMD EPYC, Intel Xeon).", "HSE06 single point without a core hole, in VASP, from a semilocal warm-up, 4 runs (144 to 145 atoms): 1,326 to 1,944 s each on 16 vCPUs (AMD EPYC).", "HSE06 single point with a core hole, in VASP, from a semilocal warm-up, 7 runs (144 to 145 atoms): 1,078 to 2,008 s each on 16 vCPUs (AMD EPYC, Intel Xeon).", "PBEsol single points without a core hole and with each, in VASP, from a semilocal warm-up, 4 runs (144 to 145 atoms): 283 to 1,205 s each on 16 vCPUs (AMD EPYC, Intel Xeon).", "PBEsol single point without a core hole, in VASP, from a semilocal warm-up (144 atoms): 178 s on 16 vCPUs (AMD EPYC)."]}